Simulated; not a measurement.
{"formula": "Ba3SiO", "space_group": "Pnma", "property": "Seebeck coefficient against doping and temperature", "of": {"carriers": "holes"}, "method": {"name": "Boltzmann equation at a constant relaxation time, on HSE06's bands with spin–orbit coupling, as our own script fitted them to its levels and r²SCAN's", "program": "The DFT code and BoltzTraP2 26.3.1", "known_error": "In our tests on 16 doped crystals with gaps under 1 eV in r²SCAN, it missed 66 measured coefficients by 20 μV/K in the median, and nine in ten by under 70."}, "notes": ["BoltzTraP2 interpolated the bands from 187 k-points that symmetry leaves distinct, and misses further points near the edges by about 2 meV.", "The undoped values hang on the gap, and the coefficient above all on the assumption that electrons and holes have the same relaxation time. At 300 K they hold only for a perfect crystal, since a real one's defects can outnumber so few carriers. At 300 K the coefficient can be tens of μV/K off, since the sums count no state over 18 kT from the Fermi level.", "Each mass is that of one parabolic band with as many holes and the same conductivity or Seebeck coefficient. Those are of the holes alone, and count the undoped crystal's own among them.", "The values without an axis are for grains of all orientations side by side.", "While one sign of carrier conducts, the coefficient depends on how the relaxation time changes with energy, and not on its length. The second set of values has scattering in proportion to the density of states, which in doped crystals missed measurements by more, nearly always falling short, and sometimes had the wrong sign.", "The highest power factor is sought among the dopings of 10¹⁷ to 10²¹ per cm³ that give the coefficient the carriers' own sign, and leave the Fermi level within 0.5 eV of the gap.", "Doping only moves the Fermi level in the static crystal's bands, which is crude at 10²¹ per cm³. Phonon drag and polarons are left out, and whether the crystal can be so doped or so heated isn't calculated."], "caution": "The crystal's structure or ground state is in some doubt; see the notes after the results.", "values": {"net_doping_per_cm3": [1e+18, 1e+19, 1e+20, 1e+21], "seebeck_coefficient_microvolt_per_K": {"300 K": [551, 356, 187, 59], "600 K": [589, 466, 275, 109], "900 K": [22, 403, 323, 142]}, "seebeck_coefficient_with_scattering_by_density_of_states_microvolt_per_K": {"300 K": [459, 268, 121, 14], "600 K": [242, 383, 202, 49], "900 K": [-284, 56, 246, 80]}, "seebeck_coefficient_by_axis_microvolt_per_K": {"a": {"300 K": [569, 374, 197, 63], "600 K": [596, 479, 286, 117], "900 K": [-10, 403, 336, 155]}, "b": {"300 K": [544, 350, 186, 54], "600 K": [542, 461, 270, 99], "900 K": [-74, 351, 314, 130]}, "c": {"300 K": [546, 351, 180, 60], "600 K": [624, 461, 270, 110], "900 K": [186, 449, 322, 142]}}, "conductivity_over_relaxation_time_1e18_per_ohm_m_s": {"300 K": [0.038, 0.37, 3.4, 32], "600 K": [0.037, 0.34, 3.3, 30], "900 K": [0.21, 0.36, 3.0, 26]}, "conductivity_over_relaxation_time_by_axis_1e18_per_ohm_m_s": {"a": {"300 K": [0.027, 0.27, 2.7, 29], "600 K": [0.03, 0.28, 2.8, 27], "900 K": [0.2, 0.32, 2.6, 24]}, "b": {"300 K": [0.038, 0.37, 3.4, 32], "600 K": [0.037, 0.33, 3.2, 28], "900 K": [0.26, 0.36, 2.8, 24]}, "c": {"300 K": [0.047, 0.47, 4.3, 37], "600 K": [0.043, 0.4, 4.0, 35], "900 K": [0.19, 0.4, 3.5, 31]}}, "undoped_seebeck_coefficient_microvolt_per_K": {"300 K": -292, "600 K": -102, "900 K": -60}, "undoped_seebeck_coefficient_with_scattering_by_density_of_states_microvolt_per_K": {"300 K": -877, "600 K": -454, "900 K": -302}, "undoped_seebeck_coefficient_by_axis_microvolt_per_K": {"a": {"300 K": -348, "600 K": -128, "900 K": -93}, "b": {"300 K": -559, "600 K": -246, "900 K": -143}, "c": {"300 K": 304, "600 K": 184, "900 K": 102}}, "undoped_conductivity_over_relaxation_time_1e18_per_ohm_m_s": {"300 K": 1.6e-05, "600 K": 0.017, "900 K": 0.22}, "undoped_conductivity_over_relaxation_time_by_axis_1e18_per_ohm_m_s": {"a": {"300 K": 1.3e-05, "600 K": 0.014, "900 K": 0.2}, "b": {"300 K": 2.4e-05, "600 K": 0.023, "900 K": 0.27}, "c": {"300 K": 1.2e-05, "600 K": 0.013, "900 K": 0.18}}, "undoped_carriers_of_each_sign_per_cm3": {"300 K": 150000000000000.0, "600 K": 1.8e+17, "900 K": 2.8e+18}, "fermi_level_below_the_valence_band_top_eV": {"300 K": [-0.1, -0.03, 0.04, 0.19], "600 K": [-0.26, -0.14, -0.01, 0.17], "900 K": [-0.35, -0.26, -0.09, 0.14]}, "conductivity_mass_in_electron_masses": {"300 K": [0.75, 0.76, 0.82, 0.87], "600 K": [0.83, 0.84, 0.85, 0.94], "900 K": [0.94, 0.94, 0.95, 1.1]}, "seebeck_mass_in_electron_masses": {"300 K": [1.6, 1.6, 1.8, 2.0], "600 K": [1.9, 1.9, 1.9, 2.0], "900 K": [1.9, 1.9, 1.9, 1.9]}, "highest_power_factor_over_relaxation_time_1e10_W_per_m_K2_s": {"300 K": 15, "600 K": 37, "900 K": 55}, "doping_at_that_power_factor_per_cm3": {"300 K": 3e+20, "600 K": 6e+20, "900 K": 7e+20}, "seebeck_coefficient_at_that_power_factor_microvolt_per_K": {"300 K": 122, "600 K": 145, "900 K": 165}, "gap_of_these_bands_eV": 0.6}, "structure": {"cell": {"a": 7.574, "b": 10.689, "c": 7.505}, "sites": [["Ba", "4c", 0.0147, 0.25, 0.0726], ["Ba", "8d", 0.2161, 0.0378, 0.7153], ["Si", "4c", 0.4698, 0.25, 0.9904], ["O", "4a", 0, 0, 0]], "relaxed_in": "r²SCAN+rVV10", "starting_structure": "a calculated one from the Materials Project"}, "ground_state": {"method": "r²SCAN+rVV10", "program": "dft", "energy_above_hull_meV_per_atom": 0, "magnetic_order": "none"}, "notes_on_the_results": {"notes": ["The bands are r²SCAN's, corrected by a fit to HSE06's own levels at 47 k-points. Near the edges the fit misses a point that is left out of it by about 14 meV, on average.", "The bands have a gap of 0.60 eV, against a gap of 0.43 eV in r²SCAN with spin–orbit coupling.", "Within 0.3 eV of their top, the valence bands have maxima at a point near k = (0, 0.11, 0) (2 valleys), at Γ (one valley, 0.15 eV lower) and at Γ (one valley, 0.28 eV lower). Here k is in the reciprocal axes of the conventional cell. Near the valence band's top the fit misses one of HSE06's own levels by 43 meV, so a valley there may be only the fit's, and the holes' masses and coefficients may be well off. Valleys with a barrier of under 15 meV between them count as one.", "The undoped crystal's own electrons and holes change the coefficient by 10 μV/K or more up to 10¹⁸ per cm³ at 600 K and up to 10¹⁹ at 900 K, and the second set's often at heavier doping and lower temperature too. Those values hang on the gap, and on giving electrons and holes the same relaxation time.", "The remaining notes are on the crystal's structure and ground state.", "In r²SCAN+rVV10, a gap as narrow as this crystal's is often half the real one, or less."]}, "run_times": {"this_property": ["r²SCAN single point, 2 runs (20 atoms): 16 s (3×3×3 k-mesh) and 29 s (72 k-points) on 4 vCPUs (AMD EPYC).", "r²SCAN single point with band energies (20 atoms, 36 k-points, bands at 72 k-points): 24 s on 16 vCPUs (AMD EPYC).", "r²SCAN single point with band energies, 2 runs (20 atoms, 36 k-points): 28 s (bands at 4 k-points) and 31 s (bands at 7 k-points) on 4 vCPUs (AMD EPYC).", "r²SCAN+SOC single point with band energies, 7 runs (20 atoms, 36 k-points): from 23 s (bands at 5 k-points) to 97 s (bands at 66 k-points) on 16 vCPUs (AMD EPYC), summing to 6.5 min.", "Gaussian-process model of a hybrid's correction to the bands, 4 runs: 3 to 4 s each on 4 vCPUs (AMD EPYC), summing to 13 s.", "HSE06+SOC single point with band energies, 4 runs (20 atoms, 8 k-points, light settings): from 3.1 min to 4.9 min (both of those: bands at 12 k-points) on 32 vCPUs (AMD EPYC), summing to 15 min.", "BoltzTraP2, band interpolation and Boltzmann transport (20 atoms, 20 bands, 187 irreducible k-points): 10 s on 4 vCPUs (AMD EPYC).", "BoltzTraP2, band interpolation and search for valleys (20 atoms, 20 bands, 187 irreducible k-points): 6 s on 4 vCPUs (AMD EPYC).", "Together these used 10 vCPU-hours."]}}